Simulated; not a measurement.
{"formula": "Ag2PbAuBr8", "space_group": "P2/m", "property": "orbital make-up of the electronic states", "method": {"name": "r²SCAN+rVV10, with Löwdin's projections of the states", "program": "our DFT code", "known_error": "In our tests on 61 crystals, our DFT code and VASP agreed within 0.05 eV on a centre and 1 point on a share nine times in ten, but another choice of orbitals often changes a share by 10 to 60% of itself, and typically moves a centre by 0.1 eV, or by 0.3 for an early metal's d and 0.7 for a metal's p."}, "notes": ["Our DFT code projects the states on free atoms' orbitals, made orthogonal by Löwdin's method, and our own script averages over energy, so counts and shares are approximate.", "A shell's centre is the mean energy of the middle 80% of its filled states, over all its element's atoms, and its marks are the means around their 10% and 90% points. Its count includes its share of the bonds, so a formally empty shell has one too.", "Energies are from the Fermi level, and states are counted down to −12 eV, or −17 for Pb 6s, Pb 6p and Br 4p. A shell may have gaps between its marks, so its centre is a mean and needn't be a level. Weight in a distant band can pull a mark far out, and the centre too.", "Densities of states are of both spins, and are converged to about 5%, except beside narrow peaks and in dips. Those at the Fermi level are averaged over about 0.1 eV, so beside a steep edge they take in its tail.", "The rest of the states lies in shells that aren't named, such as most elements' outer s, or in no orbital, as between the atoms. Most metals' empty p shells aren't projected on, so their neighbours' counts and shares take in part of that weight.", "These states are calculated without spin–orbit coupling, which would split Au 5d, Br 4p and Pb 6p.", "The remaining notes are on the crystal's structure and ground state.", "Without a U, r²SCAN+rVV10 can turn an insulating oxide or halide with moments into a metal.", "r²SCAN+rVV10 can give a metal moments that are too large, or that the real one lacks, and can choose the wrong order."], "caution": "The crystal's structure or ground state is in some doubt; see the notes after the results.", "structure": {"cell": {"a": 6.309, "b": 8.08, "c": 7.151, "beta": 89.95}, "sites": [["Ag", "2i", 0, 0.2596, 0], ["Pb", "1g", 0.5, 0, 0.5], ["Au", "1h", 0.5, 0.5, 0.5], ["Br", "2m", 0.2055, 0, 0.1622], ["Br", "2n", 0.2355, 0.5, 0.1415], ["Br", "4o", 0.2591, 0.2901, 0.6463]], "relaxed_in": "r²SCAN+rVV10", "starting_structure": "a calculated one from the Alexandria database"}, "values": {"filled_shells": {"Ag 4d": {"electrons_per_atom": 9.7, "centre_eV": -3.24, "lower_mark_eV": -4.4, "upper_mark_eV": -1.5}, "Pb 6s": {"electrons_per_atom": 2.0, "centre_eV": -7.17, "lower_mark_eV": -8.5, "upper_mark_eV": -1.3}, "Pb 6p": {"electrons_per_atom": 1.4, "centre_eV": null, "lower_mark_eV": null, "upper_mark_eV": -1.8}, "Au 5d": {"electrons_per_atom": 9.2, "centre_eV": -4.59, "lower_mark_eV": -6.2, "upper_mark_eV": -2.2}, "Br 4p": {"electrons_per_atom": 5.4, "centre_eV": -2.58, "lower_mark_eV": -4.9, "upper_mark_eV": -0.9}}, "states_at_the_fermi_level_per_eV_per_atom": 0.46, "mean_states_per_eV_per_atom_in_ranges_from_the_fermi_level": {"−1.5 to 0 eV": 0.73, "−0.3 to 0 eV": 0.45, "0 to 0.3 eV": 0.71, "0 to 1.5 eV": 0.17}, "shares_at_the_fermi_level_percent": {"Br 4p": 68, "Ag 4d": 15, "Au 5d": 13, "Pb 6p": 1, "the rest": 2}, "states_at_the_fermi_level_per_eV_per_atom_of_its_element": {"Ag 4d": 0.42, "Pb 6s": 0.025, "Pb 6p": 0.064, "Au 5d": 0.74, "Br 4p": 0.47}}, "ground_state": {"method": "r²SCAN+rVV10", "program": "our DFT code", "energy_above_hull_meV_per_atom": 82, "magnetic_order": "ferromagnetic", "kind_of_order_is_decided_in_this_method": false}, "notes_on_the_results": {"notes": ["Part of Pb 6p lies far down, among the s bands, which pull its lower mark down to −15.1 eV, and can pull its centre too, which comes out at −4.65 eV, so neither is given as a value.", "Within 1.5 eV of the Fermi level the density of states, per eV and atom and averaged over about 0.1 eV, is highest (1.43) at the lower end of that range. Within 1.5 eV of the Fermi level it is lowest (0.000) at the upper end of that range.", "The remaining notes are on the crystal's structure and ground state.", "The crystal's strongest bonds, judged by their lengths, formed layers before its relaxation, and now form a three-dimensional network.", "The magnetic order is undecided, since the lowest states are too close to rank with confidence."]}, "run_times": {"this_property": ["Our DFT code, r²SCAN+rVV10 single point with density of states (12 atoms, 150 k-points, 792-point k-mesh for the density of states, spin-polarised): 2.1 min on 16 vCPUs (Intel Xeon)."]}}